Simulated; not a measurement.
{"formula": "YAu7Ga5", "space_group": "Imm2", "property": "electric field gradients and quadrupole couplings", "method": {"name": "r²SCAN", "program": "dft", "known_error": "These runs use's own PAW data, which differ from the ground state's."}, "notes": ["The gradients are for atoms at rest. Vzz is the tensor's principal value of largest size. A coupling is the size of eQVzz/h, for the isotope's tabulated quadrupole moment Q (Stone, IAEA, INDC(NDS)-0833, 2021). A site's number counts its element's sites in the structure's order.", "Spin–orbit coupling is left out, which can move the gradients at and beside Au. In our tests it moved some heavy elements' by next to nothing, and Bi's in Bi₂Se₃ by over half."], "caution": "Some of these results are doubtful; see the notes after them.", "values": {"sites": {"Y": {"Vzz_1e21_V_per_m2": 3.77, "asymmetry": 0.29}, "Au1": {"Vzz_1e21_V_per_m2": 17.1, "asymmetry": 0.43, "Vzz_axis": "along c (towards a neighbouring Y)", "isotope": "197Au", "quadrupole_coupling_size_MHz": 227, "highest_NQR_line_MHz": 117}, "Au2": {"Vzz_1e21_V_per_m2": 13.0, "asymmetry": 0.92, "Vzz_axis": "along c (towards a neighbouring Y)", "isotope": "197Au", "quadrupole_coupling_size_MHz": 172, "highest_NQR_line_MHz": 97.2}, "Au3": {"Vzz_1e21_V_per_m2": -3.83, "asymmetry": 0.32, "Vzz_axis": "along c", "isotope": "197Au", "quadrupole_coupling_size_MHz": 50.7, "highest_NQR_line_MHz": 25.8}, "Au4": {"Vzz_1e21_V_per_m2": 10.9, "asymmetry": 1.0, "isotope": "197Au", "quadrupole_coupling_size_MHz": 144, "highest_NQR_line_MHz": 82.9}, "Au5": {"Vzz_1e21_V_per_m2": -7.46, "asymmetry": 0.32, "Vzz_axis": "at 32° to its shortest bond (to Ga)", "isotope": "197Au", "quadrupole_coupling_size_MHz": 98.6, "highest_NQR_line_MHz": 50.2}, "Ga1": {"Vzz_1e21_V_per_m2": -4.12, "asymmetry": 0.14, "isotope": "69Ga", "quadrupole_coupling_size_MHz": 17.0, "highest_NQR_line_MHz": 8.54}, "Ga2": {"Vzz_1e21_V_per_m2": -2.67, "asymmetry": 0.94, "isotope": "69Ga", "quadrupole_coupling_size_MHz": 11.0, "highest_NQR_line_MHz": 6.28}}}, "structure": {"cell": {"a": 5.508, "b": 9.36, "c": 9.024}, "sites": [["Y", "2a", 0, 0, 0], ["Au", "2a", 0, 0, 0.3194], ["Au", "2a", 0, 0, 0.6729], ["Au", "2b", 0, 0.5, 0.2741], ["Au", "4d", 0, 0.3141, 0.5249], ["Au", "4d", 0, 0.3297, -0.002], ["Ga", "2b", 0, 0.5, 0.755], ["Ga", "8e", 0.2432, 0.2557, 0.2614]], "relaxed_in": "r²SCAN", "starting_structure": "a calculated one from the Alexandria database"}, "ground_state": {"method": "r²SCAN", "program": "dft", "energy_above_hull_meV_per_atom": 97, "magnetic_order": "none"}, "notes_on_the_results": {"notes": ["At Au3, a coarser mesh of k-points changes the gradient by 9%.", "By Löwdin's projections in the DFT code, Au1's d orbitals hold 9.63 electrons, and dxy + dx²−y² − (dxz + dyz)/2 − dz² is −0.07, with z along the axis of Vzz; Au2's d orbitals hold 9.69 electrons, and dxy + dx²−y² − (dxz + dyz)/2 − dz² is −0.03, with z along the axis of Vzz; Au4's d orbitals hold 9.63 electrons, and dxy + dx²−y² − (dxz + dyz)/2 − dz² is −0.05, with z along the axis of Vzz. These counts move charge from anions to cations, so they compare only between sites with like neighbours, and to about 0.03 electron. A positive imbalance makes Vzz more positive, but uneven p orbitals, which aren't counted, often outweigh it.", "The gradient at Au1, Au2, Au3, Au4 and Au5 is less sure than the known error says. Those of linear gold(I) were 11 to 38% too small, and those of square-planar gold(III) up to 1.9 mm/s off, most of all where the measured one is near zero.", "At Y, Ga1 and Ga2, a coarser mesh of k-points may change the gradient by up to a quarter, or by 0.04 × 10²¹ V/m² where it is small.", "Where the asymmetry is near 1, Vzz's sign and axis say little."]}, "run_times": {"this_property": ["r²SCAN single point with electric field gradients (13 atoms, 864 k-points): 81 s on 4 vCPUs (Intel Xeon).", "r²SCAN single point with electric field gradients on a coarser k-mesh as a check (13 atoms, 384 k-points): 2.9 min on 4 vCPUs (Intel Xeon).", "r²SCAN single point (13 atoms, 384 k-points): 56 s on 16 vCPUs (Intel Xeon).", "Together these used 32 vCPU-minutes."]}}